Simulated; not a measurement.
{"step": "TiBr2* → TiBr* + Br*", "face": "TiSi(210)", "about": "Part of a network of reactions for the thermal atomic layer deposition of TiSi on itself. The slab was cut from the crystal at rev-vdW-DF2's lattice (a = 6.520, b = 3.632, c = 4.994 Å), and is 8.2 Å thick, with its lowest 56% of atoms held and Si outermost. In rev-vdW-DF2 it had the lowest surface energy of 38 endings of 9 low-index faces that aren't polar, each in its smallest cell, at chemical potentials midway between those of the film's equilibria with its two neighbouring solids. In rev-vdW-DF2's tests of this slab with Cl, CO and an adatom, a finer k-mesh than the energies' moved an energy of adsorption by up to 0.005 eV (0.3%), a wider cell (where the site was the same) by 0.006 eV (0.4%), and more held layers by 0.03 eV (1.6%), where the percentages are of those energies' mean size.", "method": "Plane-wave PAW DFT in our DFT code. rev-vdW-DF2 made the structures and vibrations, from starts that learned potentials proposed, and r²SCAN+rVV10, optB88-vdW and RPBE are single points on those structures. optB88-vdW is close kin to rev-vdW-DF2, so their agreement shows little, and RPBE has no dispersion, so it binds large fragments too weakly. A star marks what is adsorbed. Each fragment is alone in its cell on a clean face, where a film that grows is crowded and rough. Energies are electronic, with no zero-point energy unless they say so. The slab is Ti32Si32, with its lowest 36 atoms held, in a cell of 0.97 nm² by 25 Å, with a dipole correction. Its k-mesh is 2×2 shifted for structures and 3×3 shifted for energies, which are extrapolated from a Gaussian smearing of 0.2 eV. Each energy had a search for lower electronic states. rev-vdW-DF2's also tested for a magnet, and the other methods have spin only where it found one. Wavenumbers are with the slab held still, so by the reduced mass the stretch of a bond to one of its atoms is too low, by up to about half where that atom is much the lighter. Reactants and products are each at their lowest found, and apart, from runs that aren't among those timed here. Atoms count as bonded within 1.22 times the sum of their covalent radii plus 0.1 Å, and hollows of different stacking aren't told apart.", "search": "The learned potential PET-MAD began 18 scans and 40 guesses with the bonds half made, and refined the lowest, which it also tried at 24 other places. Another learned potential climbed from 32 copies of the lowest tops. DFT tried 3 of the lowest paths, and a lower one may exist. Moves between sites and conformers are taken to be faster than the step. One calculator jumped between all these structures, which is the likely cause of any warning on its trajectory's energy.", "known_errors": ["Against 15 barriers of small molecules on Ru, Rh, Ir and NiAl, derived from measurements (three are those of functionals that match molecular beams, one of them RPBE), the mean absolute error was 0.41 eV (46% of the mean size) in rev-vdW-DF2, 0.50 (55%) in r²SCAN+rVV10, 0.35 (39%) in optB88-vdW and 0.16 (18%) in RPBE. On average rev-vdW-DF2 put the 7 from the gas 0.56 eV (77%) too low, the 5 splittings on the surface 0.29 eV (31%) too low and the 3 recombinations 0.28 eV (22%) too high. In rev-vdW-DF2, 29 differences between them of over 0.2 eV (0.87 on average) were 58% off, and 86% had the right sign. So rev-vdW-DF2 missed our pass mark (0.2 eV and 25%, with differences under 50% off and 85% right in sign). RPBE met it. Trends between faces are barely tested. No measured case had a halogen, a precursor or a large ligand, or was on Mo or a silicide.", "In all 26 whole reactions that were checked against tabulated enthalpies (of metal halides, carbonyls and RuO₄), all four methods put the way from the gaseous precursor to the film too far uphill, by a mean 1.6 to 1.9 eV a molecule (47% to 57% of the mean size). Their spread doesn't show this error, and how it's shared among the steps is unknown.", "A random 162 steps were searched again on PET-MAD alone, about three times as hard and from another seed. In rev-vdW-DF2 its top was over 0.1 eV lower (about 14% of a typical barrier) in 24, and that much higher in 11. Only 10 of the lower ones were converged saddles that lead to the products, and those were at most 0.5 eV lower.", "As a test of the program alone, VASP made r²SCAN+rVV10 single points on the same structures for 1099 steps of smaller fragments without spin. Its barriers differed from our DFT code's by a mean 0.004 eV (0.6% of their mean size), and by at most 0.03."], "outcome": "The top is a saddle that was converged on DFT's forces, with a negative curvature along its mode. DFT relaxations from its two sides gave the structures before and after it. Those could stop at 0.05 eV/Å, so either may be a shelf and no true minimum.", "top_above_the_reactants_eV": {"rev-vdW-DF2": 1.03, "r²SCAN+rVV10": 0.88, "optB88-vdW": 0.96, "RPBE": 0.95, "range": "0.15 eV, 16% of their mean size (0.15 eV without RPBE)"}, "reaction_energy_eV": {"rev-vdW-DF2": 1.06, "r²SCAN+rVV10": 0.96, "optB88-vdW": 1.02, "RPBE": 0.96, "range": "0.10 eV, 10% of their mean size (0.10 eV without RPBE)", "signs": "agree"}, "rates": {"about": "By transition-state theory, at kT/h over the highest in free energy of the top and the two sides, with no tunnelling, diffusion or count of equivalent paths. Where two fragments meet, a constant is per site, and is to be multiplied by both coverages. The adsorbate's atoms vibrate harmonically on a rigid slab, with imaginary modes and those under 50 cm⁻¹ raised to that, which understates the entropy of what is loosely bound.", "°C": [200, 300, 400], "forward": {"rev-vdW-DF2_zero_point_change_to_the_top_eV": -0.02, "rev-vdW-DF2_prefactor_over_the_top_at_300_°C_per_s": "6.4e+12", "log10_rate_constant_per_s": {"rev-vdW-DF2": [2.0, 3.9, 5.2], "r²SCAN+rVV10": [3.3, 5.2, 6.4], "optB88-vdW": [2.7, 4.5, 5.7], "RPBE": [2.8, 4.6, 5.8], "range": [1.3, 1.3, 1.2], "range_without_RPBE": [1.3, 1.3, 1.2]}}, "backward": {"rev-vdW-DF2_zero_point_change_to_the_top_eV": -0.01, "rev-vdW-DF2_prefactor_over_the_top_at_300_°C_per_s": "2.2e+12", "log10_rate_constant_per_s": {"rev-vdW-DF2": [12.8, 12.7, 12.7], "r²SCAN+rVV10": [13.0, 13.1, 13.0], "optB88-vdW": [13.0, 12.9, 12.8], "RPBE": [12.5, 12.5, 12.5], "range": [0.5, 0.6, 0.5], "range_without_RPBE": [0.2, 0.4, 0.3]}}}, "in_rev-vdW-DF2": {"apart": {"TiBr2*": "Ti to 2 Si and 3 Ti; Br to 1 Ti (×2)", "TiBr*": "Ti to 2 Si and 3 Ti; Br to 1 Ti", "Br*": "Br to 1 Ti"}, "along_the_path": {"before": {"eV_against_the_top_on_the_structures_mesh": -0.75, "parting_Ti1–Br3_Å": 2.51, "bonded": "Ti to 3 Si and 2 Ti; Br to 1 Ti (×2)"}, "top": {"eV_against_the_top_on_the_structures_mesh": 0.0, "parting_Ti1–Br3_Å": 3.99, "bonded": "Ti to 2 Si and 3 Ti; Br to 1 Ti (×2)"}, "after": {"eV_against_the_top_on_the_structures_mesh": -0.03, "parting_Ti1–Br3_Å": 4.71, "bonded": "Ti to 2 Si and 3 Ti; Br to 1 Ti (×2)"}}, "at_the_top": {"bonds_to_the_slab_Å": {"Ti1–Ti(s)": [2.54, 2.85, 3.28], "Ti1–Si(s)": [2.58, 2.85], "Br2–Ti(s)": [2.71], "Br3–Ti(s)": [2.46]}, "own_bonds_Å": {"Ti1–Br2": 2.54}, "bader_charge_e": -0.23, "bader_charges_e": {"Ti1": 0.98, "Br2": -0.63, "Br3": -0.58}, "work_function_eV": {"clean": 4.59, "with_it": 4.85}, "d_band_centre_of_the_bonded_atoms_when_clean_eV": 1.02, "moment_of_the_cell_μB": 1.73, "largest_move_of_a_slab_atom_Å": 0.32, "wavenumbers_cm-1": "24 40 46 54 70 106 164 193 256", "structure_Å": "Ti1 0.00 0.00 1.29; Br2 -1.71 1.51 2.40; Br3 3.62 1.32 2.32; Si(s) -1.45 -0.20 -0.84; Ti(s) 0.85 0.99 -0.90; Ti(s) 0.25 -2.23 -0.47; Ti(s) -1.94 2.18 -0.22; Si(s) 2.35 -0.97 0.00; Ti(s) 4.00 1.17 -0.10"}}, "notes": ["In rev-vdW-DF2, r²SCAN+rVV10, optB88-vdW the top lies below the reactants or the products, so the barrier is only the rise to the higher of those."], "doubts": ["Some of these results are doubtful; see the notes after them."], "notes_on_the_results": {"doubts": ["On a rigid slab the saddle has no imaginary mode, so its lowest one is left out of the rates."]}, "run_times": ["a search for a fragment's poses with the learned potential PET-MAD (67 atoms): 393 s on 16 vCPUs (Intel Xeon).", "a search for a step's saddles with the learned potential PET-MAD (67 atoms): 465 s on 16 vCPUs (AMD EPYC).", "rev-vdW-DF2 search for a saddle and its ends in our DFT code, with the learned potential PET-MAD choosing the steps, 2 runs (67 atoms): 522 to 574 s each on 16 vCPUs (AMD EPYC).", "rev-vdW-DF2 relaxation of a slab in our DFT code (64 atoms): 52 s on 16 vCPUs (Intel Xeon).", "rev-vdW-DF2 single point on a slab in our DFT code, with a search for lower electronic states, 3 runs (64 to 67 atoms): 60 to 489 s each on 16 vCPUs (AMD EPYC, Intel Xeon).", "r²SCAN+rVV10 single point on a slab in our DFT code, with a search for lower electronic states, 2 runs (64 to 67 atoms): 346 to 391 s each on 16 vCPUs (Intel Xeon).", "optB88-vdW single point on a slab in our DFT code, with a search for lower electronic states, 2 runs (64 to 67 atoms): 72 to 142 s each on 16 vCPUs (AMD EPYC, Intel Xeon).", "RPBE single point on a slab in our DFT code, with a search for lower electronic states, 2 runs (64 to 67 atoms): 32 to 112 s each on 16 vCPUs (AMD EPYC, Intel Xeon).", "searches for saddles and their ends with a learned potential, and not DFT (67 atoms): 26 s on one shared H100.", "rev-vdW-DF2 force constants of an adsorbate by finite differences in our DFT code (67 atoms): 398 s on 16 vCPUs (AMD EPYC)."]}